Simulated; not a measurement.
{"formula": "Na3BiO3", "space_group": "I-43m", "property": "spin–orbit splittings at the band edges", "method": {"name": "r²SCAN with spin–orbit coupling", "program": "dft", "known_error": "In our tests on 11 semiconductors with no atom heavier than tellurium, r²SCAN's split-off energies were typically 5% under the measured ones (in Carrier and Wei, arXiv:cond-mat/0403409), while its gaps are usually too narrow, and its spin splittings have had only one test against measurement (Sakano et al., arXiv:1205.3005)."}, "notes": ["The bands, and so the gap, were made self-consistent with spin–orbit coupling, with no atom moved.", "The remaining notes are on the crystal's structure and ground state.", "With spin–orbit coupling a gap in r²SCAN is usually too narrow, so it needn't be nearer the real one than the gap without."], "caution": "The crystal's structure or ground state is in some doubt; see the notes after the results.", "values": {"r²SCAN_gap_without_the_coupling_eV": 3.42, "r²SCAN_gap_with_the_coupling_eV": 3.25, "valence_top_at": "Γ", "conduction_bottom_at": "P", "valence_spin_splitting_meV": 0, "valence_spin_splitting_coefficient_α_eV_Å": "under 0.05", "conduction_spin_splitting_meV": 0}, "structure": {"cell": {"a": 9.606}, "sites": [["Na", "24g", 0.1229, 0.1229, 0.4021], ["Bi", "8c", 0.3575, 0.3575, 0.3575], ["O", "24g", 0.1289, 0.1289, 0.6436]], "relaxed_in": "r²SCAN", "starting_structure": "a calculated one from the Materials Project"}, "ground_state": {"method": "r²SCAN", "program": "dft", "energy_above_hull_meV_per_atom": 0, "magnetic_order": "none"}, "notes_on_the_results": {"notes": ["Without the coupling, the valence edge at Γ is a threefold level. With it, the second pair of levels there lies 23 meV lower than the first, and the third 23 meV lower. The closest fit to one threefold level has a split-off energy of 23 meV, with the reverse of the coupling's sign in p orbitals. That doesn't count as a value, since without the coupling another level lies 467 meV lower, and the coupling here may be strong enough to mingle the two.", "Without the coupling, the conduction edge at H is a threefold level. With it, the second pair of levels there lies 189 meV higher than the first, and the third 189 meV higher. The closest fit to one threefold level has a split-off energy of 189 meV. That doesn't count as a value, since without the coupling another level lies 787 meV higher, and the coupling here may be strong enough to mingle the two.", "Spins at the valence edge: the band's two branches lie within 1 meV of each other. Near Γ they have no splitting that is linear in k, or one with a coefficient under 0.05 eV Å.", "Spins at the conduction edge: the band's two branches lie within 1 meV of each other. The edge is a valley away from the k-points at which time reversal makes them meet, so it has no linear coefficient.", "The remaining notes are on the crystal's structure and ground state.", "Learned potentials relaxed some other structures of this formula and put them higher, and DFT didn't calculate them, so one may still be lower.", "Without spin–orbit coupling, a wide gap in r²SCAN of an oxide of Bi is typically within about 10% of the measured edge of absorption."]}, "run_times": {"this_property": ["r²SCAN+SOC single point with band energies (28 atoms, 3×3×3 k-mesh, with a search for the band edges over many further k-points): 72 s on 16 vCPUs (AMD EPYC)."]}}